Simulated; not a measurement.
{"formula": "FeRu2Ir6", "space_group": "C2/m", "property": "Mössbauer parameters", "of": {"nucleus": "193Ir"}, "method": {"name": "r²SCAN", "program": "dft", "known_error": "These runs use the DFT code's usual PAW data, as the ground state did."}, "notes": ["The hyperfine field rests on the calculated magnetic order, leaves out its orbital and dipolar parts, which can be as large, and isn't given as a value. It has hardly been tested at this nucleus, and may be several times off.", "Spin–orbit coupling is left out, which can move the gradients at and beside Ir. In our tests it moved some heavy elements' by next to nothing, and Bi's in Bi₂Se₃ by over half.", "The gradients are those of the magnetic state, whose order, uneven filling of the orbitals or slight distortion can give a site a gradient or an asymmetry that the structure's symmetry forbids.", "The remaining notes are on the crystal's structure and ground state.", "r²SCAN puts the magnetic metals Cr, Fe and Co too low in energy beside many of their compounds, so one that has been made can seem unstable, most of all where that element is among its competing phases.", "r²SCAN can give a metal moments that are too large, or that the real one lacks, and can choose the wrong order."], "caution": "Some of these results are doubtful; see the notes after them.", "values": {"sites": {"Ir1": {"isomer_shift_mm_per_s": 0.56, "quadrupole_splitting_mm_per_s": -0.3, "Vzz_1e21_V_per_m2": -1.74, "asymmetry": 0.79, "Vzz_axis": "at 42° to its shortest bond (to Ir)", "contact_hyperfine_field_T": null}, "Ir2": {"isomer_shift_mm_per_s": 0.44, "quadrupole_splitting_mm_per_s": 0.47, "Vzz_1e21_V_per_m2": 2.93, "asymmetry": 0.56, "Vzz_axis": "at 53° to its shortest bond (to Ru)", "contact_hyperfine_field_T": null}, "Ir3": {"isomer_shift_mm_per_s": 0.36, "quadrupole_splitting_mm_per_s": -0.67, "Vzz_1e21_V_per_m2": -4.29, "asymmetry": 0.31, "Vzz_axis": "at 89° to its shortest bond (to Fe)", "contact_hyperfine_field_T": null}}, "mean_isomer_shift_mm_per_s": 0.45}, "structure": {"cell": {"a": 11.427, "b": 3.815, "c": 6.03, "beta": 108.34}, "sites": [["Fe", "2a", 0, 0, 0], ["Ru", "4i", 0.4432, 0, 0.6629], ["Ir", "4i", 0.1081, 0, 0.6636], ["Ir", "4i", 0.2192, 0, 0.3325], ["Ir", "4i", 0.3345, 0, 0.0024]], "relaxed_in": "r²SCAN", "starting_structure": "a calculated one from the Alexandria database"}, "ground_state": {"method": "r²SCAN", "program": "dft", "energy_above_hull_meV_per_atom": 51, "magnetic_order": "antiferromagnetic"}, "notes_on_the_results": {"notes": ["The parameters are for atoms at rest. Velocities are for the γ ray of 73 keV. The splitting has the sign of eQVzz, for the ground level's tabulated quadrupole moment Q of +751 mb (Stone, IAEA, INDC(NDS)-0833, 2021). A site's number counts its element's sites in the structure's order.", "At Ir1, a coarser mesh of k-points changes the quadrupole splitting by 0.03 mm/s.", "At Ir1 the calculation gives a contact hyperfine field of size 13.1 T.", "At Ir2 the calculation gives a contact hyperfine field of size 8.2 T.", "At Ir3 the calculation gives a contact hyperfine field of size 30.6 T.", "By Löwdin's projections in the DFT code, Ir1's d orbitals hold 7.85 electrons, and dxy + dx²−y² − (dxz + dyz)/2 − dz² is 0.00, with z along the axis of Vzz; Ir2's d orbitals hold 7.87 electrons, and dxy + dx²−y² − (dxz + dyz)/2 − dz² is +0.06, with z along the axis of Vzz; Ir3's d orbitals hold 7.88 electrons, and dxy + dx²−y² − (dxz + dyz)/2 − dz² is +0.02, with z along the axis of Vzz. These counts move charge from anions to cations, so they compare only between sites with like neighbours, and to about 0.03 electron. A positive imbalance makes Vzz more positive, but uneven p orbitals, which aren't counted, often outweigh it.", "The isomer shift is against Ir metal, from the density at the nucleus by a straight line that is fitted to the measured shifts of 7 sites. So few sites make the known error itself unsure, and five of them are complex ions, which we calculated in salts of our own choice."]}, "run_times": {"this_property": ["r²SCAN single point with electric field gradients (18 atoms, 864 k-points, spin-polarised): 2.9 min on 16 vCPUs (Intel Xeon).", "r²SCAN single point with electric field gradients on a coarser k-mesh as a check (18 atoms, 432 k-points, spin-polarised): 72 s on 16 vCPUs (Intel Xeon).", "r²SCAN single point (18 atoms, 432 k-points, spin-polarised): 2.9 min on 16 vCPUs (AMD EPYC).", "Together these used 1.9 vCPU-hours."]}}